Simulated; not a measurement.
{"formula": "InAsTe3", "space_group": "P2_1/m", "property": "orbital make-up of the electronic states", "method": {"name": "r²SCAN+rVV10, with Löwdin's projections of the states", "program": "our DFT code", "known_error": "In our tests on 61 crystals, our DFT code and VASP agreed within 0.05 eV on a centre and 1 point on a share nine times in ten, but another choice of orbitals often changes a share by 10 to 60% of itself, and typically moves a centre by 0.1 eV, or by 0.3 for an early metal's d and 0.7 for a metal's p."}, "notes": ["Our DFT code projects the states on free atoms' orbitals, made orthogonal by Löwdin's method, and our own script averages over energy, so counts and shares are approximate.", "A shell's centre is the mean energy of the middle 80% of its filled states, over all its element's atoms, and its marks are the means around their 10% and 90% points. Its count includes its share of the bonds, so a formally empty shell has one too.", "Energies are from the Fermi level, and states are counted down to −17 eV. A shell may have gaps between its marks, so its centre is a mean and needn't be a level. Weight in a distant band can pull a mark far out, and the centre too.", "Densities of states are of both spins, and are converged to about 5%, except beside narrow peaks and in dips. Those at the Fermi level are averaged over about 0.1 eV, so beside a steep edge they take in its tail.", "The rest of the states lies in shells that aren't named, such as most elements' outer s, or in no orbital, as between the atoms.", "These states are calculated without spin–orbit coupling, which would split In 5p and Te 5p."], "caution": "The crystal's structure or ground state is in some doubt; see the notes after the results.", "structure": {"cell": {"a": 7.062, "b": 4.164, "c": 10.231, "beta": 90.56}, "sites": [["In", "2e", 0.0865, 0.25, 0.3244], ["As", "2e", 0.4043, 0.25, 0.702], ["Te", "2e", 0.0835, 0.25, 0.8426], ["Te", "2e", 0.4331, 0.25, 0.1567], ["Te", "2e", 0.7457, 0.25, 0.4979]], "relaxed_in": "r²SCAN+rVV10", "starting_structure": "a calculated one from the Alexandria database"}, "values": {"filled_shells": {"In 5s": {"electrons_per_atom": 1.1, "centre_eV": -5.72, "lower_mark_eV": -10.6, "upper_mark_eV": -3.1}, "In 5p": {"electrons_per_atom": 1.8, "centre_eV": -4.81, "lower_mark_eV": null, "upper_mark_eV": -1.3}, "As 4s": {"electrons_per_atom": 1.9, "centre_eV": -10.57, "lower_mark_eV": -13.3, "upper_mark_eV": -3.2}, "As 4p": {"electrons_per_atom": 3.0, "centre_eV": -3.9, "lower_mark_eV": -9.0, "upper_mark_eV": -1.7}, "Te 5s": {"electrons_per_atom": 1.8, "centre_eV": -10.77, "lower_mark_eV": -12.7, "upper_mark_eV": -6.5}, "Te 5p": {"electrons_per_atom": 4.2, "centre_eV": -2.35, "lower_mark_eV": -5.5, "upper_mark_eV": -0.5}}, "states_at_the_fermi_level_per_eV_per_atom": 0.024, "mean_states_per_eV_per_atom_in_ranges_from_the_fermi_level": {"−1.5 to 0 eV": 0.71, "−0.3 to 0 eV": 0.47, "0 to 0.3 eV": 0.015, "0 to 1.5 eV": 0.23}, "shares_at_the_fermi_level_percent": {"Te 5p": 85, "As 4s": 7, "As 4p": 4, "In 5s": 1, "In 5p": 1, "Te 5s": 1, "the rest": 2}, "states_at_the_fermi_level_per_eV_per_atom_of_its_element": {"In 5s": 0.001, "In 5p": 0.001, "As 4s": 0.008, "As 4p": 0.005, "Te 5s": 0.0, "Te 5p": 0.034}}, "ground_state": {"method": "r²SCAN+rVV10", "program": "our DFT code", "energy_above_hull_meV_per_atom": 25, "magnetic_order": "none"}, "notes_on_the_results": {"notes": ["Part of In 5p lies far down, among the s bands, which pull its lower mark down to −11.7 eV, so that isn't given as a value.", "Within 1.5 eV of the Fermi level the density of states, per eV and atom and averaged over about 0.1 eV, is highest (1.00) at −0.60 eV. It stays above half of that from −2.73 to −0.18 eV. Within 1.5 eV of the Fermi level it is lowest (0.013) at +0.10 eV.", "The remaining notes are on the crystal's structure and ground state.", "The ground state's bands, in r²SCAN+rVV10, touch or overlap only slightly, and that functional can close a real gap.", "Spin–orbit coupling takes the ground state's density of states at the Fermi level from 0.02 to 0.06 per eV per atom."]}, "run_times": {"this_property": ["Our DFT code, r²SCAN+rVV10 single point with density of states (10 atoms, 84 k-points, 1,120-point k-mesh for the density of states): 40 s on 16 vCPUs (AMD EPYC)."]}}